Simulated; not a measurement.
{"formula": "CsLiBaBr4", "space_group": "P2_1/m", "property": "band gap", "method": {"name": "HSE06, without phonons or spin–orbit coupling, but for the values that name the coupling", "program": "dft"}, "structure": {"cell": {"a": 7.055, "b": 7.375, "c": 9.931, "beta": 110.94}, "sites": [["Cs", "2e", 0.2262, 0.25, 0.4307], ["Li", "2e", 0.6994, 0.25, 0.8008], ["Ba", "2e", 0.2747, 0.25, 0.9508], ["Br", "2e", 0.8976, 0.25, 0.6446], ["Br", "2e", 0.898, 0.25, 0.0634], ["Br", "4f", 0.467, 0.5078, 0.7663]], "relaxed_in": "r²SCAN+rVV10", "starting_structure": "a calculated one from the Alexandria database"}, "values": {"band_gap_eV": 5.4, "gap_type": "direct", "valence_top_at": "Γ", "conduction_bottom_at": "Γ", "least_direct_gap_eV": 5.4, "band_gap_with_spin_orbit_eV": 5.33}, "ground_state": {"method": "r²SCAN+rVV10", "program": "dft", "energy_above_hull_meV_per_atom": 24, "band_gap_eV": 4.81, "magnetic_order": "none"}, "notes_on_the_results": {"notes": ["The gap with spin–orbit coupling is HSE06's, less the 0.07 eV that the coupling takes from the gap in r²SCAN on this structure."], "on_the_method": {"known_error": "In our tests on ten ionic halides to which it gave 4 to 6 eV, HSE06 was 1.1 to 2.6 eV narrower than the measured band gap."}}, "run_times": {"this_property": ["HSE06 single point with band energies (14 atoms, 12 k-points, bands at 5 k-points): 11 s on 16 vCPUs (AMD EPYC).", "r²SCAN single point (14 atoms, 24 k-points): 33 s on 4 vCPUs (Intel Xeon).", "r²SCAN single point (14 atoms, 90 k-points): 5 s on 16 vCPUs (AMD EPYC).", "r²SCAN single point with band energies, 2 runs (14 atoms, 24 k-points): 9 s (bands at 73 k-points) and 13 s (bands at 29 k-points) on 16 vCPUs.", "r²SCAN single point with band energies (14 atoms, 24 k-points, bands at 9 k-points): 21 s on 4 vCPUs (Intel Xeon).", "r²SCAN+SOC single point with band energies (14 atoms, 24 k-points, with a search for the band edges over many further k-points): 14 s on 16 vCPUs (AMD EPYC).", "Together these used 17 vCPU-minutes.", "Of these, the runs added for a study of the band edges with spin–orbit coupling (methods run: r²SCAN, r²SCAN+SOC) used 15 vCPU-minutes.", "A calculation may also rest on runs that weren't added for it."]}}